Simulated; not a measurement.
{"formula": "AgPdIrO4", "space_group": "Imma", "property": "magnetic ground state among collinear orders", "method": {"name": "r²SCAN", "program": "The DFT code, and the DFT code for spin–orbit coupling, in r²SCAN's locally collinear form", "known_error": "On oxides and halides that come out as metals without a U in our tests, it told rightly whether a magnet has a net moment or is an antiferromagnet in 25 of 44, and gave moments to 32 of 38 that have no magnetic order. Its competing phases and elements may have used any of our builds. Put on one zero, their energies agreed within 0.13 meV per atom in nine of ten, but about one magnetic run in fifty ended in another state."}, "notes": ["The moments are spins alone, and a site's is that within a sphere whose radius is about 0.4 of its atom's shortest bond. That holds only a third to three quarters of a 4d or 5d ion's spin.", "The values with spin–orbit coupling rest on a further run, with no atom moved and the spins started along c. All the others leave it out.", "Without a U, r²SCAN can turn an insulating oxide or halide with moments into a metal.", "r²SCAN can give a metal moments that are too large, or that the real one lacks, and can choose the wrong order."], "caution": "Some of these results are doubtful; see the notes after them.", "values": {"magnetic_order": "antiferromagnetic", "kind_of_order_is_decided_in_this_method": true, "net_moment_μB_per_formula_unit": 0.0, "site_moments_μB": {"Ir": [0.3, -0.3]}, "with_spin_orbit": {"sizes_of_spin_moments_μB": {"Ir": 0.0}}, "without_it_on_the_same_k_points": {"sizes_of_spin_moments_μB": {"Ir": 0.31}}, "list_of_orders": [{"order": "the ground state's order (spins opposed in all of the Ir–Ir pairs at 3.06 Å, none at 5.51 Å and none at 6.06 Å)", "energy_meV_per_magnetic_atom": -9.1}, {"order": "spins opposed in all of the Ir–Ir pairs at 3.06 Å, none at 5.51 Å and all at 6.06 Å", "energy_meV_per_magnetic_atom": -8.6}, {"order": "spins opposed in all of the Ir–Ir pairs at 3.06 Å, all at 5.51 Å and half at 6.06 Å", "energy_meV_per_magnetic_atom": -6.2}, {"order": "no moments", "energy_meV_per_magnetic_atom": 0}]}, "structure": {"cell": {"a": 5.517, "b": 6.111, "c": 10.813}, "sites": [["Ag", "4e", 0, 0.25, 0.6735], ["Pd", "4c", 0.25, 0.25, 0.25], ["Ir", "4a", 0, 0, 0], ["O", "8h", 0, 0.0354, 0.182], ["O", "8i", 0.2192, 0.25, 0.9789]], "relaxed_in": "r²SCAN", "starting_structure": "a calculated one from the Alexandria database"}, "ground_state": {"method": "r²SCAN", "program": "The DFT code, and the DFT code for spin–orbit coupling, in r²SCAN's locally collinear form", "energy_above_hull_meV_per_atom": 121}, "notes_on_the_results": {"notes": ["By their coarse meshes of k-points, the list's energies can be several meV off.", "Spins are opposed in all of the Ir–Ir pairs at 3.06 Å. The spins form alternating (010) layers, 3.1 Å apart.", "This is the lowest state found from ten collinear starts. The list's distances and energies, per Ir, are from rougher runs with fewer k-points, on the structure relaxed from parallel spins. With the two compared states relaxed and with the full k-points, this state lies 8.8 meV per Ir below the state without moments.", "The moments vanish in a run with spin–orbit coupling, so the magnetic order that is given may exist only without it.", "The run with the coupling was started afresh, and also from larger moments. The starts ended within 0.1 meV per atom of each other, and the first is given.", "With spin–orbit coupling, Ir's spin density can point many ways within each atom, and r²SCAN has no unique form for that. The run with it takes the locally collinear form, which follows the spin's direction at each point. The gap and Ir's spin can depend strongly on that choice, and on the code. The projected form, which is the DFT code's default and takes only the spin along one axis, tends to give narrower gaps, and the multicollinear form wider ones. None is known to be the most accurate.", "The integral of the spin density's size, whatever its direction, is 0.00 μB per formula unit with the coupling and 0.56 without it."]}}